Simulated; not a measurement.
{"formula": "CsNa8B21O36", "space_group": "I-4", "property": "point defect", "of": {"defect": "Ba on Cs's site"}, "method": {"name": "HSE06 supercell at one k-point, with the atoms held where r²SCAN left them after a search in PBEsol, and corrected for its size", "program": "VASP 6.6.1, with our DFT code for the band gap and the permittivities, and pydefect 0.10.1 for the correction"}, "notes": ["Charges from +1 to −1 were calculated, in a supercell of 132 atoms whose images lie 11.1 Å apart. There, at one mean-value k-point, away from Γ, VASP relaxed twelve defect structures with PBEsol, and then, with r²SCAN, the best at each charge that the defect held. A relaxation stops, often at its first step in the second functional, once it is predicted to gain under 4 meV more in the first or 8 meV in the second, and that gain is counted. One that runs out of steps may have up to 50 meV left. The size correction (after Kumagai and Oba) uses a static permittivity of 7.7 to 8.4 by axis.", "Only the nearest neighbours are listed, so longer bonds may be left out.", "The remaining notes are on the crystal's structure and ground state.", "The gap in r²SCAN is typically 20 to 30% too narrow, by our tests."], "caution": "Some of these results are doubtful; see the notes after them.", "values": {"host_band_gap_eV": 6.55, "stable_charges": [1, 0, -1], "transition_levels": [{"charges": "+1/0", "above_valence_band_eV": 5.47, "below_conduction_band_eV": 1.09}, {"charges": "0/-1", "above_valence_band_eV": 6.38, "below_conduction_band_eV": 0.17}]}, "structure": {"cell": {"a": 15.045, "c": 6.599}, "sites": [["Cs", "2a", 0, 0, 0], ["Na", "8g", 0.1025, 0.3925, 0.9528], ["Na", "8g", 0.1734, 0.2119, 0.262], ["B", "2c", 0, 0.5, 0.25], ["B", "8g", 0.0177, 0.7851, 0.4811], ["B", "8g", 0.0463, 0.7374, 0.8413], ["B", "8g", 0.0878, 0.6135, 0.0722], ["B", "8g", 0.1044, 0.2131, 0.7226], ["B", "8g", 0.1182, 0.7688, 0.1728], ["O", "8g", 0.0258, 0.4225, 0.3735], ["O", "8g", 0.0414, 0.8021, 0.2892], ["O", "8g", 0.0501, 0.2436, 0.8709], ["O", "8g", 0.0559, 0.6407, 0.8878], ["O", "8g", 0.0708, 0.1952, 0.5305], ["O", "8g", 0.0722, 0.7503, 0.626], ["O", "8g", 0.1034, 0.7909, 0.9629], ["O", "8g", 0.1286, 0.6708, 0.2031], ["O", "8g", 0.193, 0.2024, 0.7541]], "relaxed_in": "r²SCAN", "starting_structure": "a calculated one from the Open Quantum Materials Database"}, "ground_state": {"method": "r²SCAN", "program": "our DFT code", "energy_above_hull_meV_per_atom": 0, "magnetic_order": "none"}, "notes_on_the_results": {"notes": ["VASP then ran HSE06 on three of the defect's structures and on the perfect cell, with the atoms held. Those are the states that were stable in r²SCAN or might become so, and the hybrid hasn't tested any other charge. The valence-band top is the perfect cell's highest level, moved by r²SCAN's step from its k-point to the true top, and the gap of 6.6 eV is HSE06's by our DFT code.", "As the Fermi level rises through the gap, the defect's charge goes from +1 to 0, then −1. (+1/0) lies 5.47 eV above the valence-band top and 1.09 eV below the conduction-band bottom. (0/−1) lies 6.38 eV above the valence-band top and 0.17 eV below the conduction-band bottom.", "Counting from the valence-band top, the study from r²SCAN's energies, in the same gap, has (+1/0) at 5.31 eV; (0/−1) at 6.36 eV.", "At a charge of +1, it has 6 O at 2.72 to 3.44 Å and 7 B at 3.39 to 4.14 Å, where Cs had 12 O at 3.52 to 3.84 Å and 12 B at 4.01 to 4.15 Å (of which 5 B are now 4.71 to 5.06 Å away and 6 O are now 4.26 to 4.88 Å away), and lies 1.1 Å off the site. At a charge of 0, with one unpaired electron and 75% of the atoms' spin on one Ba, it has 6 O at 2.86 to 3.58 Å and 7 B at 3.42 to 4.10 Å, where Cs had 12 O at 3.52 to 3.84 Å and 12 B at 4.01 to 4.15 Å (of which 5 B are now 4.64 to 4.92 Å away and 6 O are now 4.16 to 4.73 Å away), and lies 0.9 Å off the site. At a charge of −1, it has 6 O at 2.82 to 3.78 Å and 7 B at 2.86 to 4.19 Å, where Cs had 12 O at 3.52 to 3.84 Å and 12 B at 4.01 to 4.15 Å (of which 5 B are now 4.74 to 5.07 Å away and 6 O are now 4.16 to 4.89 Å away), and lies 1.0 Å off the site.", "HSE06 often makes so wide a gap too narrow, by a few tenths of an eV or, in the widest, by over 2 eV, so levels may lie further from one edge or both than is given, and one just inside the true gap may be missed."], "on_the_method": {"known_error": "Twenty donors' levels were 0.13 eV from measured ones on average, but the eight deeper than 0.1 eV were 0.3 off and the worst 1.2."}}, "run_times": {"this_property": ["Our DFT code, r²SCAN single point (66 atoms, 24 k-points): 8 s on 16 vCPUs (AMD EPYC).", "Our DFT code, HSE06 single point (66 atoms, 3×3×3 k-mesh): 4.5 min on 32 vCPUs (Intel Xeon).", "Our DFT code, r²SCAN single point with band energies (66 atoms, 24 k-points, bands at 4 k-points): 14 s on 16 vCPUs (AMD EPYC).", "Our DFT code, r²SCAN DFPT Γ-point phonons, permittivity and Born charges with their ground state (66 atoms, 24 k-points): 1.9 h on 16 vCPUs (AMD EPYC).", "pydefect, finite-size charge corrections, 12 runs: 2 to 5 s each on 4 vCPUs, summing to 36 s.", "Its runs, timed or not, include those on the perfect crystal, and the semilocal search for the defect's structures."]}}